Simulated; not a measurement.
{"formula": "Ba3CaTe4", "space_group": "P2/c", "property": "band gap", "method": {"name": "HSE06, without phonons or spin–orbit coupling, but for the values that name the coupling", "program": "dft", "known_error": "In our tests on 150 semiconductors to which it gave 1 to 4 eV, HSE06 missed the measured gap by 0.3 eV on average, and was up to about 1 eV too narrow in ionic ones."}, "notes": ["The change that spin–orbit coupling makes to the gap is from HSE06 made self-consistent with it.", "In our tests on 16 gaps under 4 eV, HSE06 with the coupling was 0.2 eV narrower than measured on average, and it can be 1 eV narrower in an ionic crystal."], "values": {"band_gap_eV": 2.26, "gap_type": "direct", "valence_top_at": "Γ", "conduction_bottom_at": "Γ", "least_direct_gap_eV": 2.26, "band_gap_with_spin_orbit_eV": 1.97, "least_direct_gap_with_spin_orbit_eV": 1.97}, "structure": {"cell": {"a": 8.405, "b": 9.714, "c": 8.397, "beta": 109.51}, "sites": [["Ba", "2e", 0, 0.1229, 0.25], ["Ba", "2e", 0, 0.6278, 0.25], ["Ba", "2f", 0.5, 0.3727, 0.25], ["Ca", "2f", 0.5, 0.8784, 0.25], ["Te", "4g", 0.2574, 0.3654, 0.51], ["Te", "4g", 0.2686, 0.1156, 0.9981]], "relaxed_in": "r²SCAN+rVV10", "starting_structure": "a calculated one from the Alexandria database"}, "ground_state": {"method": "r²SCAN+rVV10", "program": "dft", "energy_above_hull_meV_per_atom": 31, "band_gap_eV": 1.87, "band_gap_with_spin_orbit_eV": 1.6, "magnetic_order": "none"}, "run_times": {"this_property": ["HSE06 single point with band energies (16 atoms, 20 k-points, bands at 4 k-points): 34 s on 32 vCPUs (AMD EPYC).", "HSE06 single point (16 atoms, 6 k-points): 11 s on 16 vCPUs (AMD EPYC).", "HSE06+SOC single point (16 atoms, 6 k-points): 74 s on 16 vCPUs (AMD EPYC).", "Together these used 41 vCPU-minutes."]}}